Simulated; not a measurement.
{"formula": "Ba3Ta4O12", "space_group": "Im-3m", "property": "relaxed structure and formation energy", "method": {"name": "r²SCAN", "program": "dft", "known_error": "On oxides and halides in our tests, it missed measured formation enthalpies by 0.07 eV per atom and volumes by 1% on average. Its competing phases and elements may have used any of our builds. Put on one zero, their energies agreed within 0.13 meV per atom in nine of ten, but about one magnetic run in fifty ended in another state."}, "notes": ["A learned potential took the relaxation's first steps, and DFT finished it. No distortion of lower symmetry was looked for, except any that an order of spins or orbitals brings, so the crystal may be unstable against one.", "The values with spin–orbit coupling rest on a further run, with no atom moved. All the others leave it out.", "The hull is built from a list of measured and predicted phases of these elements, in the same method. Most of those were relaxed by a learned potential and then loosely by DFT, which in a few left the potential's cell as it was.", "In our tests the cohesive energies of 22 transition metals missed by 0.4 eV per atom on average, and a compound carries its elements' errors in proportion.", "The states at the Fermi level are averaged over about 0.1 eV.", "The formation energy is relative to bcc Ba, bcc Ta and O₂ molecules.", "Our list of phases has no other structure of this formula, so none was compared."], "structure": {"cell": {"a": 8.09}, "sites": [["Ba", "6b", 0, 0.5, 0.5], ["Ta", "8c", 0.25, 0.25, 0.25], ["O", "24h", 0, 0.2538, 0.2538]], "relaxed_in": "r²SCAN", "before_relaxation": {"source": "a calculated one from the Alexandria database", "space_group": "Im-3m", "cell": {"a": 8.165}, "sites": [["Ba", "6b", 0, 0.5, 0.5], ["Ta", "8c", 0.25, 0.25, 0.25], ["O", "24h", 0, 0.2537, 0.2537]]}}, "values": {"formation_energy_eV_per_atom": -3.207, "energy_above_hull_meV_per_atom": 26, "cohesive_energy_eV_per_atom": 7.0, "band_gap_eV": 0.0, "states_at_fermi_level_per_eV_per_atom": 0.18, "unenhanced_sommerfeld_coefficient_mJ_per_K2_per_mol_of_atoms": 0.43, "density_g_per_cm3": 8.33, "volume_Å3_per_atom": 13.93, "magnetic_order": "none", "formation_energy_with_spin_orbit_eV_per_atom": -3.205, "band_gap_with_spin_orbit_eV": 0.0, "states_at_fermi_level_with_spin_orbit_per_eV_per_atom": 0.18, "dimensions_of_bonding": 3, "is_polar": false, "nearest_neighbours_Å": {"Ta–O": 2.02, "Ba–O": 2.82}, "neighbours": {"Ba": "12 O (4 at 2.82 and 8 at 2.86 Å) [BaO₁₂ cuboctahedron]", "Ta": "6 O at 2.02 Å [TaO₆ octahedron]", "O": "2 Ta at 2.02 Å (178° apart) and 3 Ba (1 at 2.82 and 2 at 2.86 Å)"}, "shortest_distances_of_other_pairs_Å": {"Ba–Ta": 3.5}, "lowest_mixture_of_other_formulas": [{"formula": "Ba3Ta5O15", "space_group": "P4/mbm", "share_of_atoms": 0.605, "formation_energy_eV_per_atom": -3.266, "structure_is_from": "the Materials Project"}, {"formula": "Ba5Ta4O15", "space_group": "P-3m1", "share_of_atoms": 0.379, "formation_energy_eV_per_atom": -3.315, "structure_is_from": "the Materials Project"}, {"formula": "Ta", "space_group": "P-42_1m", "share_of_atoms": 0.016, "formation_energy_eV_per_atom": -0.01, "lies_below_the_elements_reference": true, "structure_is_from": "the Materials Project"}], "energy_above_that_mixture_meV_per_atom": 26}, "notes_on_the_results": {"notes": ["Through its 12 O, Ba shares faces with 4 Ba and 8 Ta, and corners with 8 Ba. Through its 6 O, Ta shares faces with 6 Ba, and corners with 6 Ta (Ta–O–Ta 178°).", "The relaxed crystal is itself among the listed phases, one from Alexandria.", "No lower state came from starting with parallel or opposed spins. The first, coarse run had moments, which died in the relaxation.", "Its electrons could fill whole bands, but these overlap the next by at least 1.94 eV."]}, "run_times": {"relaxation_and_ground_state": ["The learned potential PET-MAD, first guess at the structure, which DFT may not use (19 atoms): 12 s on 4 vCPUs (AMD EPYC).", "r²SCAN single point, 8 runs: from 6 s (19 atoms, 4×4×4 k-mesh, spin-polarised, light settings) to 27 s (38 atoms, 32 k-points, spin-polarised, light settings) on 4 vCPUs, summing to 1.9 min.", "r²SCAN relaxation (19 atoms, 6×6×6 k-mesh, spin-polarised, 4 steps): 23 s on 16 vCPUs (Intel Xeon).", "r²SCAN relaxation (19 atoms, 6×6×6 k-mesh, spin-polarised, 4 steps): 4 s on one H100 GPU.", "r²SCAN single point with band energies (19 atoms, 6×6×6 k-mesh, bands at 50 k-points): 20 s on 16 vCPUs (Intel Xeon).", "r²SCAN single point with density of states (19 atoms, 4×4×4 k-mesh, 8×8×8 k-mesh for the density of states): 16 s on 4 vCPUs (Intel Xeon 6975P-C).", "r²SCAN+SOC single point with density of states (19 atoms, 4×4×4 k-mesh, 8×8×8 k-mesh for the density of states): 74 s on 4 vCPUs (Intel Xeon Platinum 8488C).", "Together these used 26 vCPU-minutes and 4 s of an H100."]}}